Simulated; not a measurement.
{"formula": "CaZnSn", "space_group": "P6_3mc", "property": "vacancy", "of": {"defect": "Sn vacancy", "ends_as": "Zn on Sn's site, 3.1 Å from a vacancy of Zn", "charge": 0}, "method": {"name": "r²SCAN supercell, relaxed in a fixed cell", "program": "dft", "known_error": "In 25 pure metals the vacancy's energy was 0.3 eV from the measured one on average and up to 1.1 eV off; no alloy or metallic compound was checked, and of magnetic compounds only two oxides, whose O vacancies were 0.3 and 0.9 eV too high."}, "notes": ["It is in a supercell of 48 atoms that repeats every 9.3 Å.", "Its cell was run without spin, so no moment was looked for. The defect shifts the Fermi level of so small a cell, so the energy can lie 0.5 eV above a lone defect's.", "In the compound the chemical potential of Sn is at most its element's, and wherever it is lower, the vacancy costs less by as much.", "The values leave out spin–orbit coupling."], "structure": {"cell": {"a": 4.644, "c": 7.579}, "sites": [["Ca", "2a", 0, 0, 0], ["Zn", "2b", "1/3", "2/3", 0.1882], ["Sn", "2b", "1/3", "2/3", 0.7802]], "relaxed_in": "r²SCAN", "starting_structure": "a measured one from the Crystallography Open Database"}, "values": {"formation_energy_with_its_atom_put_in_its_element_eV": 1.71, "the_same_with_no_atom_moved_eV": 2.78, "element_as": "grey Sn (space group Fd-3m)", "change_of_net_moment_muB": null}, "ground_state": {"method": "r²SCAN", "program": "dft", "energy_above_hull_meV_per_atom": 0, "magnetic_order": "none"}, "notes_on_the_results": {"notes": ["Relaxing moves the nearest atoms: 4 Zn by 0.14 to 2.70 Å inwards; 3 Ca by 0.20 Å inwards. That counts only the distance from the site, and the whole move is up to 3.49 Å. One Zn atom moves into the empty site and leaves its own, so the defect is an antisite, 3.1 Å from a vacancy of Zn. The distances that shorten by 0.4 Å or more, to under 3.6 Å, are 3 Zn–Zn from 4.64 to 2.58 Å and 3 Ca–Zn from 5.86 to 3.20 Å.", "A learned potential (PET-OMat) gave DFT its first guess, and found no other low minimum by pushing the atoms around this vacancy. The potential also relaxed nearby atoms of other elements into the empty site. Only its lowest result was a further starting structure for DFT, with one Zn moved in from 3.1 Å away, though the nearest Zn lies at 2.8 Å. That led to the lowest form. A form with the site still empty could persist behind a barrier, which wasn't calculated. Such a search can miss a still lower form. Also relaxed: the same site from its first guess, 0.76 eV higher (its largest move is Zn's 0.50 Å)."]}, "run_times": {"this_property": ["The learned potential PET-OMat, relaxations of a supercell with a vacancy (47 atoms, 1 defect position): 29 s on 16 vCPUs (AMD EPYC).", "r²SCAN relaxation in a fixed cell, 2 runs (47 atoms, 18 k-points): 31 s (4 steps) and 49 s (6 steps) on 16 vCPUs (AMD EPYC).", "r²SCAN single point, 2 runs (6 atoms): 10 s (144 k-points) and 28 s (1,568 k-points) on 4 vCPUs (AMD EPYC).", "r²SCAN single point, 2 runs (47 atoms): 24 s (18 k-points) and 1.8 min (196 k-points) on 16 vCPUs (AMD EPYC).", "r²SCAN relaxation in a fixed cell, 2 runs (18 k-points, 4 steps): 2.4 min (48 atoms) and 12 min (47 atoms) on 4 vCPUs (Intel Xeon).", "r²SCAN single point (47 atoms, 196 k-points): 6.9 min on 4 vCPUs (Intel Xeon).", "Together these used 2.5 vCPU-hours.", "Its runs, timed or not, include those on the perfect crystal, but not any shared ones behind its element's energy.", "Besides those, the learned potential PET-OMat, relaxations with an atom of another element moved into the empty site: 4 min on 16 vCPUs (AMD EPYC), for 64 vacancies at once."]}}